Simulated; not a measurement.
{"formula": "NiSO4", "space_group": "Pnma", "property": "altermagnetism and spin splitting", "method": {"name": "r²SCAN+U (U = 2.4 eV on Ni)", "program": "dft", "known_error": "Its classing of a given order agreed with a second analysis for all 137 antiferromagnets in our tests, and r²SCAN overstated the largest splitting by 40% in the one metal that we set against photoemission (Yang et al., arXiv:2405.12575)."}, "notes": ["The remaining notes are on the crystal's structure and ground state.", "In our tests on oxides of divalent Mn or Ni, the gap in r²SCAN with a U was mostly too narrow, by up to 1.8 eV.", "r²SCAN+U can choose the wrong magnetic order, or give one to a crystal that really has none."], "structure": {"cell": {"a": 8.58, "b": 6.508, "c": 4.735}, "sites": [["Ni", "4a", 0, 0, 0], ["S", "4c", 0.1782, 0.25, 0.4775], ["O", "4c", 0.1262, 0.25, 0.7787], ["O", "4c", 0.3537, 0.25, 0.4557], ["O", "8d", 0.1245, 0.0614, 0.3421]], "relaxed_in": "r²SCAN+U (U = 2.4 eV on Ni)", "starting_structure": "a guess, made by putting other elements into another crystal's structure, and relaxing or resizing it with learned potentials"}, "values": {"is_altermagnet": true, "largest_spin_moment_within_a_sphere_μB": 1.72, "wave_type": "d", "mean_splitting_in_the_top_1_eV_of_filled_states_eV": 0.026, "mean_splitting_in_the_bottom_1_eV_of_empty_states_eV": 0.004, "largest_splitting_in_those_filled_states_eV": 0.135, "is_clearly_below_other_sorts_of_order": true, "best_other_order_less_best_altermagnet_meV_per_magnetic_atom": 1.1}, "measured": ["Measured on NiSO4 (CrVO4 type, Cmcm): ordered moment 2.1 μB (for Ni, neutron diffraction)."], "ground_state": {"method": "r²SCAN+U", "program": "dft", "energy_above_hull_meV_per_atom": 8, "magnetic_order": "antiferromagnetic"}, "notes_on_the_results": {"notes": ["In the calculated order, spins are opposed in all of the Ni–Ni pairs at 3.25 Å. The real crystal's pattern can be another.", "It is an altermagnet, of d-wave type. No translation or inversion takes one spin's atoms to the other's, but a twofold screw rotation does. So the two spins' bands are split, with a sign that changes across two surfaces through Γ. Of the orders that were searched, the best that isn't an altermagnet lies 1.1 meV per Ni higher. That compares the best order of each sort on the structure and k-points of the search's rougher runs, and so leaves out what each gains by relaxing. An order that alternates from cell to cell is no altermagnet. For each of the 7 distinct ways to double the cell, the one that is most like this order was also run, with no atom moved from this order's own relaxed structure. The lowest of those, which alternates across the (011) planes, lies 1.3 meV per Ni higher. The energy that is given for the best other order counts the lowest of the doubled cells too.", "The splittings leave out spin–orbit coupling, and are between each band and the same band of the other spin at its k-point. A mean splitting is over a mesh of 251 k-points that is skewed to keep off the planes where symmetry allows no splitting. The largest splitting found in the top 1 eV of the filled states is 0.13 eV, between −1.04 and −0.91 eV from the valence top, at a point near k = (0.34, 0.35, 0.14). Bands are paired in order of energy, which understates a splitting where they cross. Here k is in the reciprocal axes of the conventional cell.", "The remaining notes are on the crystal's structure and ground state.", "The crystal lies 8 meV per atom above another structure of this formula, a measured one (COD 2310561) in space group Cmcm."]}, "run_times": {"this_property": ["r²SCAN+U single point with band energies (24 atoms, 144 k-points, bands at 125 k-points, spin-polarised): 38 s on 16 vCPUs (Intel Xeon).", "r²SCAN+U single point, 8 runs (spin-polarised): from 21 s to 52 s (both of those: 48 atoms, 48 k-points) on 16 vCPUs (Intel Xeon), summing to 4.4 min.", "Together these used 80 vCPU-minutes."]}}